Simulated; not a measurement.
{"formula": "KAl3(SO4)2(OH)6", "space_group": "R-3m", "property": "the thermal expansion, the Grüneisen parameter, and the volume and bulk modulus when warm", "method": {"name": "quasi-harmonic phonons, starting from the crystal as relaxed in r²SCAN", "program": "The DFT code; the learned potential PET-OMAD; the learned potential PET-MAD; the learned potential PET-OMat", "settings": {"functional": "r2SCAN", "axes": false}, "run_in": "r²SCAN", "by_quantity": ["bulk modulus: r²SCAN, Reuss's bound at 300 K", "Grüneisen parameter: r²SCAN, quasi-harmonic to first order, at 300 K", "heat capacity: r²SCAN, quasi-harmonic to first order, at constant pressure, with the electrons' part, if any, at 300 K", "linear thermal expansion: r²SCAN, quasi-harmonic to first order, at 300 K; a mean over directions", "mean linear thermal expansion: r²SCAN, quasi-harmonic to first order; a mean over directions"], "in_general": "Phonons at a few wavevectors are calculated with the crystal pulled and pushed, after relaxing it in the chosen functional. Grüneisen's relation gives the expansion, at the volume of 0 K. Further anharmonicity and magnetic disorder are left out. For 50 simple crystals at 300 K, PBEsol and r²SCAN were typically 5–10% off measurement, and one time in ten a quarter off (Adachi, 2009; Corruccini and Gniewek, 1961; others). The DFT code gives the forces and stresses. Our own scripts take the compliance and the phonons by finite differences, and sum over the modes. Learned potentials, on structures that they relaxed, usually guide the choice of wavevectors and swelling.", "caveats": ["Learned potentials only chose its wavevectors and screened its stability.", "Here the full approximation takes each frequency as a straight line in the strain. In our test on seven cubic crystals, a fifth to a third of its rise over the first-order value came from that simplification.", "This first-order formula was chosen here over the full quasi-harmonic one because it matched measured expansions better, and this crystal may have been among those compared."]}, "caution": "Some of these results are doubtful; see the notes after them.", "structure": {"cell": {"a": 6.993, "c": 17.244}, "sites": [["K", "3a", 0, 0, 0], ["Al", "9d", 0.5, 0, 0.5], ["H", "18h", 0.1372, 0.8628, 0.5537], ["S", "6c", 0, 0, 0.3035], ["O", "6c", 0, 0, 0.388], ["O", "18h", 0.1153, 0.8847, 0.726], ["O", "18h", 0.1261, 0.8739, 0.1403]], "relaxed_in": "r²SCAN", "starting_structure": "a measured one from the Crystallography Open Database"}, "values": {"mean_linear_thermal_expansion_at_300_K_by_r²SCAN_in_10⁻⁶/K": 15.0, "mean_linear_thermal_expansion_from_300_to_1000_K_by_r²SCAN_in_10⁻⁶/K": 18.1, "mean_Grüneisen_parameter_at_300_K_by_r²SCAN": 0.93, "thermal_pressure_coefficient_at_300_K_by_r²SCAN_in_MPa/K": 2.27, "Reuss_bulk_modulus_at_300_K_by_r²SCAN_in_GPa": "47.4 (and 55.4 at 0 K without vibrations)", "heat_capacity_at_constant_pressure_at_300_K_by_r²SCAN_in_J/(K·mol_of_atoms)": 14.2, "volume_at_300_K_with_vibrations_by_r²SCAN_in_Å³_per_atom": "9.55 (and 9.36 without them)", "mean_linear_thermal_expansion_at_300_K_in_the_full_quasi-harmonic_approximation_by_r²SCAN_in_10⁻⁶/K": 16.7, "share_of_the_positive_part_of_the_expansion_at_300_K_that_modes_with_a_negative_Grüneisen_parameter_cancel_by_r²SCAN_in_%": 0}, "notes_on_the_results": {"notes": ["Thermal expansion, quasi-harmonic to first order, in the DFT code with r²SCAN. The phonons are frozen waves at one special wavevector, in a supercell of 52 atoms, with the crystal pulled and pushed by up to 0.8%. The wavevectors were chosen by the learned potentials PET-OMAD and PET-MAD, which give 18.4 and 14.2 × 10⁻⁶/K for the mean coefficient, on structures that the potentials relaxed and DFT didn't. In our tests on smaller cells such a set typically missed a denser one's mean coefficient by 1%, and one time in ten by 4%.", "At 300 K the mean linear coefficient is 15.0 × 10⁻⁶/K. The mean coefficient is 7.4 at 100 K, 12.2 at 200 K, 16.6 at 400 K, 17.6 at 500 K, 18.7 at 700 K and 19.3 at 1000 K, and averages 18.1 from 300 to 1000 K. By 1300 K its mean length has changed by over 1.7%, beyond which this first-order theory isn't trusted. At face value, and if the crystal stays solid, it gives 19.5 at 1300 K. The modes and the stiffness are kept as at 0 K, so a real crystal's coefficient usually rises further when hot.", "At 300 K the coefficient is the mean Grüneisen parameter, 0.93, times the heat capacity, 2.45 J/(K cm³), over three times the bulk modulus, 50.6 GPa by Reuss's bound, all at the volume that zero-point motion gives at 0 K. The first two multiply to the thermal pressure coefficient, by which the pressure rises at fixed volume: 2.27 MPa/K. The full quasi-harmonic approximation, which lets the crystal soften as it swells, gives 16.7 × 10⁻⁶/K, and in insulators tends to overshoot. Here the full approximation takes each frequency as a straight line in the strain. In our test on seven cubic crystals, a fifth to a third of its rise over the first-order value came from that simplification.", "The lowest third of the modes, at 214 cm⁻¹ on average and with 66% of their kinetic energy on O, have a Grüneisen parameter of 1.25, and add 10.9 × 10⁻⁶/K to the mean coefficient. For the middle third (530 cm⁻¹, 62% on O) those are 0.55 and 3.2, and for the highest (1604 cm⁻¹, 53% on H) 0.52 and 0.9. In our test, a finer set of wavevectors typically moved such a parameter by under 0.1, but by up to 0.4, and a frequency by up to 6%. Modes with a negative Grüneisen parameter cancel under 1% of what the rest adds.", "Zero-point motion changes the static crystal's volume by +1.23%, and warming to 300 K by a further +0.81%, which makes 9.55 Å³ per atom. That takes the bulk modulus from the static crystal's 55.4 GPa to 47.4. The heat capacity at 300 K is 14.0 J/(K·mol of atoms) at constant volume, and 14.2 at constant pressure.", "The calculated modes' frequencies follow, in cm⁻¹ at the volume of 0 K, with each one's Grüneisen parameter under an even pressure in brackets. At q = (0, 1/2, 1): 93 (1.72), 98 (2.83), 98 (2.70), 123 (2.91), 129 (3.14), 138 (1.47), 164 (2.85), 167 (1.37), 181 (0.31), 186 (1.26), 204 (1.09), 207 (0.30), 217 (1.01), 222 (0.25), 231 (0.83), 232 (1.39), 238 (0.65), 247 (0.82), 255 (1.12), 275 (0.40), 290 (0.73), 294 (0.83), 306 (0.52), 320 (0.72), 322 (0.08), 332 (0.32), 350 (0.59), 374 (0.19), 404 (0.31), 429 (0.51), 447 (0.62), 454 (0.22), 480 (0.65), 480 (0.24), 485 (0.29), 491 (0.14), 491 (0.22), 498 (0.65), 501 (0.76), 539 (0.85), 557 (1.15), 577 (0.70), 580 (0.98), 590 (0.95), 608 (0.58), 619 (0.59), 622 (0.31), 632 (1.09), 639 (0.42), 639 (0.44), 645 (0.33), 647 (1.00), 663 (0.55), 663 (0.33), 680 (0.60), 693 (0.97), 701 (1.10), 807 (0.84), 1011 (0.19), 1012 (0.19), 1035 (0.37), 1079 (0.42), 1096 (0.29), 1107 (0.37), 1108 (0.40), 1133 (0.23), 1136 (0.33), 1140 (0.31), 1146 (0.37), 1150 (0.35), 1207 (−0.17), 1223 (−0.15), 3636 (−0.23), 3639 (−0.22), 3640 (−0.23), 3647 (−0.21), 3672 (−0.16), 3673 (−0.16). Here q is in the reciprocal axes of the conventional cell.", "In DFT the crystal is stable at the wavevectors that were calculated, near the volume that zero-point motion gives it, and hasn't been tested elsewhere. It is stable throughout the zone in the learned potentials PET-OMAD, PET-MAD and PET-OMat, on structures that the potentials relaxed and DFT didn't. Left out are defects, melting and other changes of phase, and any anharmonicity beyond the modes' shift with strain."], "on_the_method": {"caveats": ["The wavevectors were chosen by the learned potentials PET-OMAD and PET-MAD, which give 18.4 and 14.2 × 10⁻⁶/K for the mean coefficient, on structures that the potentials relaxed and DFT didn't. In our tests on smaller cells such a set typically missed a denser one's mean coefficient by 1%, and one time in ten by 4%.", "For the middle third (530 cm⁻¹, 62% on O) those are 0.55 and 3.2, and for the highest (1604 cm⁻¹, 53% on H) 0.52 and 0.9. In our test, a finer set of wavevectors typically moved such a parameter by under 0.1, but by up to 0.4, and a frequency by up to 6%."]}}, "run_times": {"this_calculation": ["The learned potential PET-OMAD, relaxation, and quasi-harmonic phonons in supercells (26-atom unit cell): 2.2 min on 4 vCPUs (Intel Xeon).", "The learned potential PET-MAD, relaxation, and quasi-harmonic phonons in supercells (26-atom unit cell): 4.5 min on 4 vCPUs (Intel Xeon).", "The learned potential PET-OMat, relaxation, and quasi-harmonic phonons in supercells (26-atom unit cell): 2.1 min on 4 vCPUs (Intel Xeon).", "r²SCAN single point, 24 runs (26 atoms, 98 k-points): 7 to 11 s each on 4 vCPUs (AMD EPYC), summing to 3.5 min.", "r²SCAN single point, 46 runs (52 atoms, 24 k-points): 9 to 27 s each on 16 vCPUs, summing to 9.2 min.", "Together these used 3.3 vCPU-hours."]}}